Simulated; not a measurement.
{"formula": "NaBaB9O15", "space_group": "R3c", "property": "Bader charges", "method": {"name": "r²SCAN, with Bader's analysis of the density", "program": "our DFT code", "known_error": "In our tests on over 100 crystals, our DFT code's and VASP's mean charges of an element differed by 0.01 e in the median, and by about 0.3 e at most, in perchlorates, where our DFT code's match a calculation with all the electrons."}, "notes": ["A Bader charge is not an oxidation state: in a salt it's usually smaller, and in an alloy it also counts how the atoms share the space.", "Our own script averages the atoms' charges, and gives any maximum of the density on a bond between two like atoms of a non-metal or metalloid to those atoms.", "The remaining notes are on the crystal's structure and ground state.", "The gap in r²SCAN is typically 20 to 30% too narrow, by our tests."], "structure": {"cell": {"a": 11.117, "c": 17.438}, "sites": [["Na", "6a", 0, 0, -0.0001], ["Ba", "6a", 0, 0, 0.2202], ["B", "18b", 0.0557, 0.453, 0.0477], ["B", "18b", 0.1074, 0.3368, 0.7739], ["B", "18b", 0.1211, 0.3865, 0.1653], ["O", "18b", 0.0107, 0.256, 0.1598], ["O", "18b", 0.0837, 0.4078, 0.389], ["O", "18b", 0.0961, 0.5373, 0.9856], ["O", "18b", 0.1515, 0.4817, 0.1061], ["O", "18b", 0.2083, 0.434, 0.2265]], "relaxed_in": "r²SCAN", "starting_structure": "a calculated one from the Materials Project"}, "values": {"mean_charges_e": {"Na": 0.9, "Ba": 1.74, "B": 2.43, "O": -1.64}, "mean_basin_volumes_Å3": {"Na": 8.7, "Ba": 26.0, "B": 1.5, "O": 16.6}}, "ground_state": {"method": "r²SCAN", "program": "our DFT code", "energy_above_hull_meV_per_atom": 0, "magnetic_order": "none"}, "notes_on_the_results": {"notes": ["The basins leave out 4% of the cell, where the density is under 0.001 electrons per bohr³."]}, "run_times": {"this_property": ["Our DFT code, r²SCAN single point with Bader charges (52 atoms, 80 k-points): 37 s on 16 vCPUs (AMD EPYC)."]}}